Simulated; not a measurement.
{"formula": "Zn2InGa6", "space_group": "P4/mmm", "property": "Bader charges", "method": {"name": "r²SCAN, with Bader's analysis of the density", "program": "our DFT code", "known_error": "In our tests on over 100 crystals, our DFT code's and VASP's mean charges of an element differed by 0.01 e in the median, and by about 0.3 e at most, in perchlorates, where our DFT code's match a calculation with all the electrons."}, "notes": ["A Bader charge is not an oxidation state: in a salt it's usually smaller, and in an alloy it also counts how the atoms share the space.", "Our own script averages the atoms' charges, and gives any maximum of the density on a bond between two like atoms of a non-metal or metalloid to those atoms.", "Electrons between the atoms, as in an electride, count as an atom's unless the density has a maximum there."], "structure": {"cell": {"a": 3.923, "c": 10.726}, "sites": [["Zn", "2g", 0, 0, 0.1154], ["In", "1c", 0.5, 0.5, 0], ["Ga", "1b", 0, 0, 0.5], ["Ga", "1d", 0.5, 0.5, 0.5], ["Ga", "4i", 0, 0.5, 0.286]], "relaxed_in": "r²SCAN", "starting_structure": "a calculated one from the Alexandria database"}, "values": {"mean_charges_e": {"Zn": -0.08, "In": 0.28, "Ga": -0.02}, "mean_basin_volumes_Å3": {"Zn": 16.8, "In": 23.7, "Ga": 18.0}}, "ground_state": {"method": "r²SCAN", "program": "our DFT code", "energy_above_hull_meV_per_atom": 117, "magnetic_order": "none"}, "run_times": {"this_property": ["Our DFT code, r²SCAN single point with Bader charges (9 atoms, 576 k-points): 18 s on 4 vCPUs (AMD EPYC)."]}}